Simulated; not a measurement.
{"material": "amorphous La₁O₁.₂₉N₀.₁₄ on InGaAs₂", "family": "amorphous insulators on silicon, germanium and other cubic channels", "design": {"channel": "InGaAs2", "host": "La", "guest": null, "share": 0.3, "nitrogen": 0.1}, "what": "one periodic stack of amorphous La₁O₁.₂₉N₀.₁₄ and InGaAs₂(001), with two interfaces", "formula": "Ga24In24La52As40N8O78", "method": "A stack is periodic, with two abrupt interfaces on InGaAs₂(001), and has no native oxide, interlayer, hydrogen or fixed charge. Both of the channel's faces end in Ga and In. The insulator has just enough extra anions to take the electrons of the faces' cut bonds. The channel is an unstrained, ordered cell of eight atoms, and not a random alloy. The insulator was melted and quenched between the faces by the learned potential PET-MAD, with every mass set to 25 u, under restraints that keep the channel whole, its back bonds free of anions, the anions apart and the film unpolarised. Then r²SCAN relaxed it for up to about eight steps at one k-point, with the channel's inner planes held, and lined up the two sides by the potentials at their atoms. The insulator's edges are medians over 6 cells of the glass alone, which PET-MAD quenched and r²SCAN relaxed. They are from PBE0 with 1/ε∞ of exact exchange, in one snapshot of PET-MAD's zero-point and 300 K vibrations. The channel's edges are HSE06's at r²SCAN's lattice, with the valence edge raised as spin–orbit coupling raises r²SCAN's. The code is our DFT code, but for the channel's lattice and spin–orbit shift and the glass's ε∞, which are VASP's.", "check_against_measurements": {"summary": "This method failed its check, against internal photoemission from one group on 12 channels and photoemission from seven groups on silicon. Between channels, a change in the insulator's conduction edge over the channel's valence edge was 0.68 eV off (root mean square), where 0.5 was allowed and predicting no change gives 0.70. A change of insulator was 0.69 eV off for electrons, against 0.64, and 0.87 for holes, against 0.92. Without silica, both were about twice as far off as predicting no change. Against internal photoemission, the conduction edges of insulators other than silica lay 0.5 eV too low on silicon, on average, and 0.5 eV too high on germanium. Barriers for holes were 0.7 eV too high on average, and Al₂O₃'s and HfO₂'s on silicon 0.9 to 2.3 eV too high. Nine of the alloy channels weren't compared, SiGe among them. The channel's gap, which the barrier for electrons subtracts, is unchecked, as are the density, the permittivity and the bonds.", "properties": {}}, "caveats": ["The potential feels no long-range field, and it sets where the ions near the interface end up, and so the interface's dipole. Melting eight pairs again in r²SCAN moved their mean barriers by up to 0.7 eV, and the standard errors leave that out.", "A stack has a gap if r²SCAN gives it over 0.3 eV at its one k-point. The others are averaged in, and the mean is unsound if they are the majority.", "By our own rule, a cell is partly crystallised if its cations' strongest Bragg peak is over half a perfect crystal's. Glassy ones have 0.15 to 0.4 of it, and some lie between.", "The hybrid's gaps of these glasses can miss those of real films by about 2 eV either way. Silica's is 9.9 eV against a measured 8.9 (Afanas'ev and Stesmans, 2000)."], "this_stack": {"electron_barrier_ev": 2.881, "hole_barrier_ev": 0.517, "r2scan_gap_at_one_k_point_ev": 0.007}, "mean_of_all_stacks": {"electron_barrier_ev": 2.419, "hole_barrier_ev": 0.979, "percent_with_a_gap": 90.0}, "partly_crystallised": false, "strongest_bragg_peak_of_the_cations": 0.344, "mean_atom_of_the_channel_faces": {"bonds_to_insulator_anions": 1.688, "bonds_to_insulator_cations": 0.0, "bonds_along_the_face": 0.125, "share_with_under_four_bonds": 0.188}, "largest_force_left_ev_angstrom": 0.267, "quench_ps": 13.8, "structure_from_learned_potential": {"lattice_angstrom": [[11.782, 0.0, 0.0], [0.0, 11.782, 0.0], [0.0, 0.0, 34.923]], "sites_fractional": [["Ga", 0.982, 0.9689, 0.4267], ["In", 0.2563, 0.2667, 0.413], ["Ga", 0.9818, 0.4922, 0.4273], ["In", 0.3069, 0.8053, 0.4232], ["Ga", 0.4654, 0.971, 0.4189], ["In", 0.7932, 0.2689, 0.4244], ["Ga", 0.5493, 0.5372, 0.4247], ["In", 0.7668, 0.7502, 0.4185], ["As", 0.1037, 0.3834, 0.3791], ["As", 0.3849, 0.1254, 0.3767], ["As", 0.1188, 0.8641, 0.3823], ["As", 0.3967, 0.6289, 0.3842], ["As", 0.6236, 0.3704, 0.3846], ["As", 0.8981, 0.1219, 0.3822], ["As", 0.6153, 0.8718, 0.3796], ["As", 0.8939, 0.6191, 0.3783], ["Ga", 0.0008, 0.2492, 0.3368], ["In", 0.2431, 0.9958, 0.3378], ["Ga", 0.0057, 0.7496, 0.3376], ["In", 0.2549, 0.5063, 0.3392], ["Ga", 0.5049, 0.2534, 0.3376], ["In", 0.7515, 0.0031, 0.3392], ["Ga", 0.5026, 0.7495, 0.3373], ["In", 0.7492, 0.4975, 0.3384], ["As", 0.1151, 0.125, 0.2952], ["As", 0.385, 0.375, 0.2952], ["As", 0.1151, 0.625, 0.2952], ["As", 0.385, 0.875, 0.2952], ["As", 0.6151, 0.125, 0.2952], ["As", 0.885, 0.375, 0.2952], ["As", 0.6151, 0.625, 0.2952], ["As", 0.885, 0.875, 0.2952], ["Ga", 0.0, 0.0, 0.253], ["In", 0.25, 0.25, 0.253], ["Ga", 0.0, 0.5, 0.253], ["In", 0.25, 0.75, 0.253], ["Ga", 0.5, 0.0, 0.253], ["In", 0.75, 0.25, 0.253], ["Ga", 0.5, 0.5, 0.253], ["In", 0.75, 0.75, 0.253], ["As", 0.1151, 0.375, 0.2108], ["As", 0.385, 0.125, 0.2108], ["As", 0.1151, 0.875, 0.2108], ["As", 0.385, 0.625, 0.2108], ["As", 0.6151, 0.375, 0.2108], ["As", 0.885, 0.125, 0.2108], ["As", 0.6151, 0.875, 0.2108], ["As", 0.885, 0.625, 0.2108], ["Ga", 0.0, 0.25, 0.1687], ["In", 0.25, 0.0, 0.1687], ["Ga", 0.0, 0.75, 0.1687], ["In", 0.25, 0.5, 0.1687], ["Ga", 0.5, 0.25, 0.1687], ["In", 0.75, 0.0, 0.1687], ["Ga", 0.5, 0.75, 0.1687], ["In", 0.75, 0.5, 0.1687], ["As", 0.1151, 0.125, 0.1265], ["As", 0.385, 0.375, 0.1265], ["As", 0.1151, 0.625, 0.1265], ["As", 0.385, 0.875, 0.1265], ["As", 0.6151, 0.125, 0.1265], ["As", 0.885, 0.375, 0.1265], ["As", 0.6151, 0.625, 0.1265], ["As", 0.885, 0.875, 0.1265], ["Ga", 0.0052, 0.0032, 0.0839], ["In", 0.2505, 0.2465, 0.0854], ["Ga", 0.9941, 0.5088, 0.0868], ["In", 0.252, 0.7494, 0.0819], ["Ga", 0.5025, 0.0008, 0.0835], ["In", 0.7499, 0.2494, 0.0819], ["Ga", 0.505, 0.502, 0.0829], ["In", 0.745, 0.7519, 0.0827], ["As", 0.1193, 0.3894, 0.0489], ["As", 0.3864, 0.1284, 0.0421], ["As", 0.128, 0.8908, 0.0403], ["As", 0.4, 0.6312, 0.0406], ["As", 0.6245, 0.383, 0.0365], ["As", 0.9031, 0.1386, 0.0408], ["As", 0.6242, 0.8893, 0.0379], ["As", 0.8896, 0.6299, 0.0407], ["Ga", 0.0195, 0.2789, 0.0022], ["In", 0.2899, 0.9867, 0.9941], ["Ga", 0.9687, 0.8063, 0.0067], ["In", 0.2612, 0.4927, 0.0063], ["Ga", 0.4735, 0.2803, 0.0016], ["In", 0.8113, 0.9789, 0.0016], ["Ga", 0.4944, 0.7777, 0.9956], ["In", 0.798, 0.4742, 0.9951], ["La", 0.4372, 0.9601, 0.5192], ["O", 0.0138, 0.0142, 0.8892], ["O", 0.8299, 0.9937, 0.5368], ["O", 0.4966, 0.4752, 0.4704], ["O", 0.9113, 0.899, 0.7046], ["O", 0.9285, 0.9439, 0.8152], ["La", 0.6881, 0.4042, 0.6052], ["La", 0.986, 0.4576, 0.6614], ["O", 0.663, 0.7602, 0.6137], ["La", 0.7924, 0.9779, 0.759], ["O", 0.4724, 0.9955, 0.5869], ["O", 0.9317, 0.1352, 0.5947], ["O", 0.0755, 0.0009, 0.4681], ["O", 0.3673, 0.9516, 0.6759], ["O", 0.0555, 0.672, 0.7878], ["La", 0.2098, 0.5625, 0.7409], ["O", 0.2458, 0.0299, 0.9392], ["O", 0.6145, 0.0807, 0.5338], ["O", 0.5392, 0.2906, 0.7954], ["O", 0.7464, 0.7665, 0.8825], ["La", 0.7963, 0.1957, 0.5435], ["O", 0.1875, 0.6444, 0.6701], ["La", 0.1034, 0.0802, 0.8243], ["La", 0.38, 0.5908, 0.9251], ["La", 0.4856, 0.2009, 0.5801], ["O", 0.631, 0.882, 0.7253], ["La", 0.7623, 0.7705, 0.9488], ["O", 0.8364, 0.3494, 0.7613], ["O", 0.6905, 0.2038, 0.6011], ["O", 0.8388, 0.3912, 0.5427], ["O", 0.1643, 0.2165, 0.8771], ["N", 0.521, 0.0314, 0.4633], ["O", 0.9016, 0.6569, 0.6558], ["O", 0.3462, 0.448, 0.7178], ["O", 0.3742, 0.7259, 0.6109], ["O", 0.5801, 0.8324, 0.5351], ["La", 0.1995, 0.6025, 0.5994], ["O", 0.9822, 0.2453, 0.819], ["N", 0.2014, 0.8914, 0.8088], ["La", 0.6194, 0.1797, 0.911], ["La", 0.6765, 0.3488, 0.7185], ["N", 0.7888, 0.3649, 0.6617], ["La", 0.1261, 0.8795, 0.916], ["O", 0.6506, 0.3592, 0.8742], ["O", 0.2506, 0.7292, 0.4734], ["O", 0.7366, 0.1865, 0.473], ["La", 0.8304, 0.1587, 0.6548], ["O", 0.0845, 0.2594, 0.5421], ["La", 0.0339, 0.2707, 0.7449], ["O", 0.8241, 0.5391, 0.8284], ["O", 0.1178, 0.2386, 0.9641], ["La", 0.3575, 0.8928, 0.7685], ["O", 0.4328, 0.0739, 0.7596], ["La", 0.4676, 0.4022, 0.8462], ["N", 0.8743, 0.8649, 0.4487], ["La", 0.0435, 0.8575, 0.762], ["O", 0.1884, 0.8481, 0.7161], ["La", 0.7558, 0.8147, 0.6724], ["O", 0.2092, 0.9949, 0.5487], ["La", 0.35, 0.7537, 0.6795], ["O", 0.3682, 0.3773, 0.9788], ["La", 0.5458, 0.0569, 0.6959], ["O", 0.5075, 0.8525, 0.8133], ["La", 0.719, 0.5363, 0.8837], ["O", 0.5649, 0.7224, 0.9512], ["O", 0.6009, 0.3276, 0.5304], ["O", 0.4077, 0.7184, 0.7403], ["O", 0.2029, 0.2579, 0.7914], ["O", 0.6925, 0.5741, 0.5595], ["La", 0.0518, 0.7716, 0.4807], ["O", 0.6884, 0.9915, 0.6509], ["La", 0.2867, 0.5198, 0.4776], ["La", 0.6765, 0.9563, 0.5852], ["O", 0.3391, 0.7454, 0.8887], ["O", 0.9889, 0.7725, 0.9551], ["O", 0.4977, 0.3926, 0.6139], ["La", 0.002, 0.949, 0.5711], ["La", 0.1849, 0.0544, 0.6963], ["O", 0.2691, 0.5156, 0.8068], ["La", 0.3009, 0.2297, 0.9257], ["O", 0.1326, 0.7916, 0.6032], ["O", 0.3865, 0.1568, 0.5236], ["La", 0.2911, 0.9464, 0.607], ["O", 0.2194, 0.5262, 0.5366], ["La", 0.7958, 0.2871, 0.8228], ["O", 0.0613, 0.5558, 0.4674], ["La", 0.8753, 0.5534, 0.7599], ["La", 0.8148, 0.9928, 0.8705], ["La", 0.1483, 0.3824, 0.841], ["O", 0.5029, 0.2517, 0.6976], ["O", 0.456, 0.2125, 0.8724], ["O", 0.7255, 0.0946, 0.8118], ["La", 0.5362, 0.6861, 0.5748], ["O", 0.6712, 0.6171, 0.4453], ["La", 0.2165, 0.6983, 0.8353], ["La", 0.6124, 0.7157, 0.7652], ["N", 0.0674, 0.7048, 0.8791], ["La", 0.0288, 0.5726, 0.9286], ["O", 0.0656, 0.0649, 0.7529], ["O", 0.0114, 0.4138, 0.89], ["O", 0.011, 0.2369, 0.6732], ["La", 0.1136, 0.2172, 0.6113], ["N", 0.0404, 0.4671, 0.7269], ["O", 0.365, 0.838, 0.9773], ["O", 0.6004, 0.0038, 0.8775], ["La", 0.3494, 0.3499, 0.6593], ["O", 0.7259, 0.1364, 0.7172], ["N", 0.8048, 0.7633, 0.775], ["La", 0.7172, 0.9847, 0.4816], ["O", 0.2434, 0.2291, 0.7059], ["O", 0.909, 0.3534, 0.9734], ["O", 0.8727, 0.4064, 0.4524], ["La", 0.9025, 0.7311, 0.8341], ["La", 0.9909, 0.2285, 0.9122], ["O", 0.6867, 0.5511, 0.7373], ["O", 0.1187, 0.009, 0.6361], ["O", 0.2067, 0.5719, 0.9567], ["La", 0.5272, 0.8141, 0.8768], ["La", 0.0275, 0.4411, 0.5302], ["O", 0.3191, 0.4273, 0.8896], ["La", 0.8641, 0.6775, 0.5862], ["O", 0.4958, 0.1972, 0.9583], ["N", 0.282, 0.3106, 0.468], ["O", 0.8117, 0.1807, 0.8858], ["La", 0.3691, 0.278, 0.7538], ["O", 0.1712, 0.4059, 0.6294], ["O", 0.5324, 0.5869, 0.8738], ["O", 0.0057, 0.5394, 0.5883], ["O", 0.3123, 0.1784, 0.6178], ["La", 0.189, 0.1459, 0.5037], ["La", 0.5071, 0.2377, 0.4796], ["O", 0.9701, 0.7609, 0.5369], ["O", 0.809, 0.5704, 0.9438], ["La", 0.7006, 0.4763, 0.502], ["La", 0.5317, 0.0973, 0.8194], ["O", 0.884, 0.8618, 0.614], ["La", 0.0444, 0.7998, 0.6611], ["O", 0.7718, 0.9686, 0.9428]]}, "structure_after_r2scan": {"lattice_angstrom": [[11.782, 0.0, 0.0], [0.0, 11.782, 0.0], [0.0, 0.0, 34.923]], "sites_fractional": [["Ga", 0.9707, 0.9625, 0.4268], ["In", 0.2556, 0.2641, 0.414], ["Ga", 0.9774, 0.4885, 0.4267], ["In", 0.2974, 0.7986, 0.4214], ["Ga", 0.4683, 0.9696, 0.4122], ["In", 0.7846, 0.2648, 0.4255], ["Ga", 0.5405, 0.5375, 0.4239], ["In", 0.7643, 0.7418, 0.4185], ["As", 0.1019, 0.3778, 0.3791], ["As", 0.3826, 0.1265, 0.3748], ["As", 0.1121, 0.8656, 0.3818], ["As", 0.3941, 0.6289, 0.3821], ["As", 0.6184, 0.3696, 0.3845], ["As", 0.8945, 0.1209, 0.3827], ["As", 0.6169, 0.8645, 0.3775], ["As", 0.8928, 0.616, 0.3771], ["Ga", 0.9983, 0.2464, 0.3371], ["In", 0.2405, 0.9937, 0.3377], ["Ga", 0.0037, 0.7475, 0.3372], ["In", 0.2499, 0.5022, 0.3395], ["Ga", 0.5051, 0.254, 0.3372], ["In", 0.7512, 0.0034, 0.3394], ["Ga", 0.5004, 0.7477, 0.3359], ["In", 0.7463, 0.4945, 0.3387], ["As", 0.1151, 0.125, 0.2952], ["As", 0.385, 0.375, 0.2952], ["As", 0.1151, 0.625, 0.2952], ["As", 0.385, 0.875, 0.2952], ["As", 0.6151, 0.125, 0.2952], ["As", 0.885, 0.375, 0.2952], ["As", 0.6151, 0.625, 0.2952], ["As", 0.885, 0.875, 0.2952], ["Ga", 0.0, 0.0, 0.253], ["In", 0.25, 0.25, 0.253], ["Ga", 0.0, 0.5, 0.253], ["In", 0.25, 0.75, 0.253], ["Ga", 0.5, 0.0, 0.253], ["In", 0.75, 0.25, 0.253], ["Ga", 0.5, 0.5, 0.253], ["In", 0.75, 0.75, 0.253], ["As", 0.1151, 0.375, 0.2108], ["As", 0.385, 0.125, 0.2108], ["As", 0.1151, 0.875, 0.2108], ["As", 0.385, 0.625, 0.2108], ["As", 0.6151, 0.375, 0.2108], ["As", 0.885, 0.125, 0.2108], ["As", 0.6151, 0.875, 0.2108], ["As", 0.885, 0.625, 0.2108], ["Ga", 0.0, 0.25, 0.1687], ["In", 0.25, 0.0, 0.1687], ["Ga", 0.0, 0.75, 0.1687], ["In", 0.25, 0.5, 0.1687], ["Ga", 0.5, 0.25, 0.1687], ["In", 0.75, 0.0, 0.1687], ["Ga", 0.5, 0.75, 0.1687], ["In", 0.75, 0.5, 0.1687], ["As", 0.1151, 0.125, 0.1265], ["As", 0.385, 0.375, 0.1265], ["As", 0.1151, 0.625, 0.1265], ["As", 0.385, 0.875, 0.1265], ["As", 0.6151, 0.125, 0.1265], ["As", 0.885, 0.375, 0.1265], ["As", 0.6151, 0.625, 0.1265], ["As", 0.885, 0.875, 0.1265], ["Ga", 0.0011, 0.0006, 0.0845], ["In", 0.25, 0.2463, 0.0861], ["Ga", 0.9947, 0.5067, 0.0876], ["In", 0.2506, 0.751, 0.0832], ["Ga", 0.4985, 0.0029, 0.0841], ["In", 0.746, 0.2528, 0.0824], ["Ga", 0.5018, 0.5025, 0.0832], ["In", 0.745, 0.7541, 0.084], ["As", 0.1105, 0.3807, 0.0498], ["As", 0.3796, 0.1253, 0.0422], ["As", 0.1283, 0.8933, 0.0406], ["As", 0.3918, 0.6292, 0.0415], ["As", 0.6131, 0.3797, 0.0364], ["As", 0.8983, 0.1366, 0.0407], ["As", 0.6152, 0.8808, 0.0386], ["As", 0.8821, 0.6226, 0.0422], ["Ga", 0.0098, 0.2814, 0.0004], ["In", 0.287, 0.9894, 0.9911], ["Ga", 0.002, 0.7631, 0.0105], ["In", 0.2463, 0.4933, 0.0083], ["Ga", 0.454, 0.2818, 0.0008], ["In", 0.7581, 0.0162, 0.002], ["Ga", 0.4837, 0.7659, 0.9954], ["In", 0.7799, 0.4735, 0.9955], ["La", 0.4109, 0.9372, 0.5166], ["O", 0.9873, 0.008, 0.8894], ["O", 0.8048, 0.9851, 0.5371], ["O", 0.4822, 0.4798, 0.4689], ["O", 0.8868, 0.8779, 0.7056], ["O", 0.8983, 0.9345, 0.8167], ["La", 0.6569, 0.3928, 0.6055], ["La", 0.9585, 0.4498, 0.6609], ["O", 0.6408, 0.7526, 0.6124], ["La", 0.7779, 0.9874, 0.7579], ["O", 0.4472, 0.9713, 0.5834], ["O", 0.9021, 0.1298, 0.5943], ["O", 0.0683, 0.991, 0.4668], ["O", 0.3391, 0.9366, 0.6764], ["O", 0.031, 0.6488, 0.7915], ["La", 0.1778, 0.547, 0.7397], ["O", 0.2263, 0.0237, 0.9382], ["O", 0.5892, 0.0759, 0.5301], ["O", 0.5065, 0.2844, 0.7956], ["O", 0.719, 0.766, 0.8848], ["La", 0.7717, 0.1901, 0.5419], ["O", 0.1573, 0.6261, 0.6716], ["La", 0.0688, 0.0681, 0.8228], ["La", 0.3489, 0.5847, 0.9262], ["La", 0.4598, 0.1864, 0.5776], ["O", 0.617, 0.8784, 0.7286], ["La", 0.7459, 0.7703, 0.9489], ["O", 0.8005, 0.3431, 0.764], ["O", 0.6618, 0.1899, 0.5997], ["O", 0.8161, 0.3856, 0.5399], ["O", 0.1421, 0.2066, 0.8751], ["N", 0.4995, 0.0042, 0.4613], ["O", 0.8743, 0.6426, 0.6555], ["O", 0.3127, 0.4312, 0.7171], ["O", 0.3613, 0.6809, 0.6143], ["O", 0.5725, 0.8288, 0.53], ["La", 0.1801, 0.5858, 0.6001], ["O", 0.9473, 0.2367, 0.824], ["N", 0.1676, 0.8739, 0.81], ["La", 0.5876, 0.1795, 0.9091], ["La", 0.6447, 0.3399, 0.7191], ["N", 0.7604, 0.3546, 0.662], ["La", 0.1069, 0.8747, 0.9143], ["O", 0.616, 0.3611, 0.876], ["O", 0.2563, 0.7455, 0.4759], ["O", 0.7151, 0.1753, 0.4705], ["La", 0.8002, 0.1497, 0.6538], ["O", 0.0597, 0.2545, 0.5408], ["La", 0.9848, 0.2604, 0.7447], ["O", 0.7872, 0.5287, 0.8323], ["O", 0.1009, 0.2357, 0.9621], ["La", 0.3227, 0.8826, 0.7678], ["O", 0.4033, 0.062, 0.7612], ["La", 0.4305, 0.4023, 0.8444], ["N", 0.8669, 0.8582, 0.4492], ["La", 0.0098, 0.8349, 0.7638], ["O", 0.157, 0.8331, 0.7184], ["La", 0.7302, 0.8036, 0.6723], ["O", 0.1691, 0.9922, 0.5501], ["La", 0.3219, 0.7388, 0.6785], ["O", 0.3551, 0.3844, 0.9785], ["La", 0.5156, 0.0439, 0.6972], ["O", 0.4714, 0.8413, 0.8147], ["La", 0.6783, 0.5393, 0.8865], ["O", 0.5517, 0.7073, 0.9521], ["O", 0.5786, 0.3181, 0.5292], ["O", 0.3897, 0.7143, 0.7397], ["O", 0.1597, 0.2415, 0.7882], ["O", 0.6633, 0.5629, 0.5601], ["La", 0.0465, 0.7702, 0.4838], ["O", 0.6571, 0.9807, 0.6518], ["La", 0.2769, 0.5123, 0.4788], ["La", 0.6515, 0.9494, 0.5852], ["O", 0.2966, 0.7455, 0.8924], ["O", 0.9618, 0.7839, 0.9619], ["O", 0.4707, 0.3638, 0.6136], ["La", 0.9761, 0.942, 0.5726], ["La", 0.1356, 0.0418, 0.6978], ["O", 0.2533, 0.4939, 0.8075], ["La", 0.2763, 0.2302, 0.9235], ["O", 0.1264, 0.782, 0.6063], ["O", 0.3626, 0.1315, 0.5201], ["La", 0.2642, 0.9483, 0.6082], ["O", 0.2011, 0.5198, 0.536], ["La", 0.7626, 0.2904, 0.8267], ["O", 0.0584, 0.5576, 0.4654], ["La", 0.8438, 0.5421, 0.761], ["La", 0.7849, 0.9885, 0.8686], ["La", 0.1156, 0.3692, 0.838], ["O", 0.4779, 0.2384, 0.6993], ["O", 0.4228, 0.2106, 0.8718], ["O", 0.699, 0.0915, 0.8128], ["La", 0.5133, 0.6843, 0.5729], ["O", 0.6632, 0.6146, 0.4446], ["La", 0.1881, 0.6845, 0.8362], ["La", 0.5821, 0.7145, 0.7659], ["N", 0.0308, 0.695, 0.8812], ["La", 0.0019, 0.5505, 0.9296], ["O", 0.0077, 0.0509, 0.7542], ["O", 0.9889, 0.403, 0.8902], ["O", 0.9843, 0.2151, 0.6758], ["La", 0.085, 0.207, 0.6098], ["N", 0.0072, 0.4548, 0.7275], ["O", 0.3638, 0.841, 0.9769], ["O", 0.5707, 0.9982, 0.8782], ["La", 0.3225, 0.3296, 0.6589], ["O", 0.7052, 0.1322, 0.7181], ["N", 0.7881, 0.7489, 0.7788], ["La", 0.6981, 0.9593, 0.4837], ["O", 0.2275, 0.2013, 0.7029], ["O", 0.9002, 0.3628, 0.9744], ["O", 0.871, 0.4005, 0.4522], ["La", 0.8762, 0.7185, 0.8367], ["La", 0.968, 0.2139, 0.9099], ["O", 0.6586, 0.5534, 0.7374], ["O", 0.086, 0.0019, 0.6358], ["O", 0.1756, 0.5766, 0.962], ["La", 0.4897, 0.813, 0.8782], ["La", 0.0059, 0.4357, 0.5279], ["O", 0.2873, 0.4266, 0.8917], ["La", 0.8386, 0.6656, 0.5857], ["O", 0.4708, 0.1908, 0.9594], ["N", 0.2732, 0.3061, 0.4692], ["O", 0.7807, 0.1759, 0.8886], ["La", 0.3343, 0.2649, 0.754], ["O", 0.1433, 0.3905, 0.6298], ["O", 0.4919, 0.5892, 0.8734], ["O", 0.9821, 0.5299, 0.5873], ["O", 0.2863, 0.1619, 0.6142], ["La", 0.1669, 0.1376, 0.5037], ["La", 0.4963, 0.2144, 0.4795], ["O", 0.9523, 0.7537, 0.5373], ["O", 0.7894, 0.5686, 0.9448], ["La", 0.6761, 0.4699, 0.5019], ["La", 0.5043, 0.0926, 0.8187], ["O", 0.8603, 0.8486, 0.6154], ["La", 0.0207, 0.7823, 0.661], ["O", 0.7485, 0.9713, 0.9474]]}, "definitions": "The barrier for holes is the channel's valence edge less the insulator's, and that for electrons is the insulator's conduction edge less the channel's. By our own rule, the glass's valence edge passes over one filled level for every 20 anions, which in oxides usually puts it 0.2 to 0.7 eV under the highest, and with nitrogen can put it further. Its conduction edge passes over up to as many empty levels that are spread over fewer than ten atoms.", "run_times": ["r²SCAN and HSE06 on the channel's crystal in our DFT code (8 atoms): 279 s on 16 vCPUs (AMD EPYC).", "melt, quench and vibrations of the glass with PET-MAD, 6 runs (90 atoms): 1,530 to 3,086 s each on 4 vCPUs (AMD EPYC).", "r²SCAN relaxation of the glass in our DFT code, 6 runs (90 atoms): 169 to 448 s each on 16 vCPUs (AMD EPYC, Intel Xeon).", "levels of the glass in our DFT code, once with HSE06 and twice with dielectric-dependent PBE0, 6 runs (90 atoms): 265 to 980 s each on 16 vCPUs (AMD EPYC, Intel Xeon).", "melt and quench of the insulator on the channel with PET-MAD, 10 runs (226 atoms): 776 to 1,636 s each on 16 vCPUs (AMD EPYC).", "r²SCAN relaxation of the stack in our DFT code, 10 runs (226 atoms): 443 to 920 s each on 16 vCPUs (AMD EPYC, Intel Xeon)."]}